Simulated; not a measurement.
{"subject": "Segregation of Zn in place of Ni to the Σ3 (111)[1-10] symmetric tilt boundary of NiAl (CsCl type)", "series": ["Guests in place of Ni at the Σ3 (111)[1-10] symmetric tilt boundary of NiAl (CsCl type), in which the guest changes", "Zn in place of Ni at the grain boundaries of NiAl (CsCl type), in which the boundary changes"], "method": "Plane-wave PAW r²SCAN, at a cutoff of 480 eV, with no spin–orbit coupling, zero-point energy or entropy. The periodic cell has 128 sites and one guest for every 0.57 nm² of the boundary, 8.1 Å from its images. Its size is fixed, and its second boundary, whose atoms are held, is 13.6 Å away. The learned potential PET-MAD proposed forms at the boundary from 24 starts. r²SCAN relaxed 2 of those forms, mostly the likeliest to be lowest. The perfect crystal, in a cell of 128 sites, was searched likewise. Throughout, the perfect crystal included, the guest replaces one Ni atom. It may prefer another sort of site, which isn't compared here. A guest beside a vacancy wasn't tried, and a large one may lie lower there. Relaxations ran to 0.015 eV/Å, looser than the program's default, on 6 k-points with a Gaussian smearing of 0.25 eV. Each energy is a single point on 35 k-points, at a smearing of 0.15 eV, with a search for lower electronic states, extrapolated to no smearing. In those the program solves a few k-points and interpolates to the rest, which isn't its default, and the search's trials take a coarser mesh. The other cells' meshes are about as dense. The other methods are such single points on r²SCAN's lowest structures, scaled to their own volume of NiAl: PBEsol (360 eV, lengths × 0.9993) and RPBE (360 eV, lengths × 1.0186). Neighbours are an element's atoms up to 1.25 times as far as its nearest. A segregation energy is a form's energy less that of the guest's lowest form in the perfect crystal, so a negative one means that the boundary binds it. Whether the guest would dissolve or precipitate isn't tested.", "known_errors": "In our tests on 6 cases in conducting compounds, twice the area moved the lowest segregation energy by 0.03 eV on average (3% of the mean size, and at most 0.05 eV), and the change in the work of separation by 0.02 eV on average (2% of the mean size, and at most 0.03 eV). Harder searches on other potentials found a form over 0.05 eV lower, in the bulk or at the boundary, in 1 of 20 random cases, and on the faces in 1 of 20. The wider cells were of NiAl, RuAl and TiN, the searches were in those, ZrN and TaN, and neither had a silicide or an antisite.", "lab_check": "Too few measurements could be compared to pass or fail our segregation energies in conducting compounds. Against the only one, a loosely measured free energy in NiAl, r²SCAN bound the guest too strongly, by 438% of the measured size.", "clean_boundary": {"method": "r²SCAN", "crystal": "CsCl type", "sigma": 3, "disorientation_deg": 60.0, "energy_J_m2": 0.834, "excess_volume_A": 0.34, "work_of_separation_J_m2": 3.69, "roomiest_hole_radius_A": 1.94, "roomiest_hole_radius_in_the_bulk_A": 1.6, "repeat_in_coincidence_cells": 1, "found_by": "A search of 665 trials on interatomic potentials, ranked by the learned PET-MAD, varied the grains' slide, the boundary's number of atoms and its repeat, at the crystal's composition. r²SCAN relaxed the lowest candidates, and this is the lowest of those that ended soundly, or the simplest that ties with it."}, "in_the_perfect_crystal": [{"form": "in place of Ni", "r²SCAN": {"site_without_the_guest": {"neighbours": "8 Al at a mean 2.48 Å and 6 Ni at a mean 2.86 Å", "Voronoi_volume_A3": 11.7}, "guest_to_neighbours_A": {"Al": [2.56, 2.56, 2.56, 2.56, 2.56, 2.56, 2.56, 2.56], "Ni": [2.85, 2.85, 2.85, 2.85, 2.85, 2.85]}, "guest_Voronoi_volume_A3": 12.5, "largest_move_of_the_host_A": 0.08, "guest_Bader_charge_e": -1.06}}], "at_the_boundary": [{"form": "in place of Ni, 1.2 Å from the plane", "such_places_per_nm2": 14.08, "r²SCAN": {"site_without_the_guest": {"neighbours": "7 Al at a mean 2.49 Å and 4 Ni at a mean 2.63 Å", "Voronoi_volume_A3": 11.8}, "guest_to_neighbours_A": {"Ni": [2.3, 2.71, 2.71, 2.71], "Al": [2.49, 2.53, 2.53, 2.53, 2.7, 2.7, 2.7]}, "guest_Voronoi_volume_A3": 12.9, "largest_move_of_the_host_A": 0.13, "guest_Bader_charge_e": -1.05, "segregation_energy_eV": -0.52}}, {"form": "in place of Ni, 2.6 Å from the plane", "such_places_per_nm2": 14.08, "r²SCAN": {"site_without_the_guest": {"neighbours": "8 Al at a mean 2.51 Å and 6 Ni at a mean 2.81 Å", "Voronoi_volume_A3": 11.9}, "guest_to_neighbours_A": {"Al": [2.54, 2.54, 2.54, 2.6, 2.61, 2.61, 2.61, 2.64], "Ni": [2.67, 2.67, 2.67, 2.94, 2.94, 2.95]}, "guest_Voronoi_volume_A3": 12.6, "largest_move_of_the_host_A": 0.1, "guest_Bader_charge_e": -0.78, "segregation_energy_eV": -0.16}}], "lowest_form": {"segregation_energy_eV": {"r²SCAN": -0.52, "PBEsol": -0.5, "RPBE": -0.48}, "agreement": "The methods agree on the sign. In r²SCAN, PBEsol and RPBE the boundary binds the guest. They span 0.04 eV, or 8% of the largest."}, "cohesion": {"method": "The cell is parted at the weakest cut that was found for the clean boundary (others may be as weak) by 13 Å of vacuum, with a dipole correction, and relaxed. The change in the work of separation is the guest's energy on the faces less that in its lowest form at the boundary (Rice and Wang's measure), so a positive one strengthens it and a negative one embrittles it. This is ideal brittle parting, with no plasticity, and it matters only as far as the guest gathers there. r²SCAN relaxed 4 of the potential's forms on the faces.", "lab_check": "Too few measurements could be compared to pass or fail our changes to cohesion in conducting compounds. r²SCAN had the right sign for 0 of 2 guests that mechanical tests find to strengthen NiAl's boundaries, or for 2 of 2 with the guest left where the cut finds it. No other compound was checked.", "doubts": ["Some of these results are doubtful; see the notes after them."], "with_the_guest_in_its_lowest_form_on_or_just_under_either_face": {"form": "0.9 Å beyond the outermost plane of a face that ends in Ni, with one Ni site left empty 2.6 Å away", "r²SCAN": {"site_without_the_guest": {"neighbours": "4 Al at a mean 2.36 Å and 3 Ni at a mean 2.69 Å"}, "guest_off_that_site_A": 2.6, "guest_to_neighbours_A": {"Ni": [2.37, 2.42, 2.42], "Al": [2.66, 2.79, 2.79]}, "largest_move_of_the_host_A": 0.19, "guest_Bader_charge_e": -0.02, "change_in_work_function_eV": -0.15, "segregation_energy_eV": -1.85}, "change_in_work_of_separation_eV_per_guest": {"r²SCAN": -1.33, "PBEsol": -1.34, "RPBE": -1.22}, "at_this_coverage": {"r²SCAN": {"J_m2": -0.38, "percent_of_the_clean_work": -10.2}}, "agreement": "The methods agree on the sign. In r²SCAN, PBEsol and RPBE it lowers the work of separation of the boundary. They span 0.12 eV, or 9% of the largest."}, "with_the_guest_left_where_that_cut_finds_it": {"form": "in place of Ni, 0.2 Å beyond the outermost plane of a face", "r²SCAN": {"site_without_the_guest": {"neighbours": "4 Al at a mean 2.37 Å and 3 Ni at a mean 2.68 Å"}, "guest_to_neighbours_A": {"Al": [2.51, 2.56, 2.56, 2.56], "Ni": [2.71, 2.71, 2.71]}, "largest_move_of_the_host_A": 0.11, "guest_Bader_charge_e": -0.54, "change_in_work_function_eV": -0.26, "segregation_energy_eV": -1.4}, "change_in_work_of_separation_eV_per_guest": {"r²SCAN": -0.88, "PBEsol": -0.86, "RPBE": -0.81}, "at_this_coverage": {"r²SCAN": {"J_m2": -0.25, "percent_of_the_clean_work": -6.7}}, "agreement": "The methods agree on the sign. In r²SCAN, PBEsol and RPBE it lowers the work of this parting, which isn't the easiest. They span 0.07 eV, or 8% of the largest."}, "notes_on_the_results": {"doubts": ["Relaxed again without the guest, the host of the form that the cut leaves ends in another form, 0.67 eV below the clean parted cell in r²SCAN. The guest's energies there count from that host. If it takes that form only once the guest has gone, they're too high by as much.", "So its faces are metastable, and the value of a guest that disturbs them is unsure by up to about 0.7 eV."]}}, "structure": {"about": "The lowest form at the boundary, relaxed in r²SCAN, in Å, from the guest outwards. The boundary is normal to z.", "cell": [[8.1, 0.0, 0.0], [4.05, 7.015, 0.0], [0.0, 0.0, 27.127]], "atoms": "Zn 0.00 0.00 0.00; Ni 0.00 0.00 2.30; Al 0.00 0.00 -2.49; Al 2.10 1.21 -0.73; Al -2.10 1.21 -0.73; Al 0.00 -2.43 -0.73; Al 2.12 -1.22 1.14; Al -2.12 -1.23 1.14; Al 0.00 2.45 1.14; Ni -1.99 -1.15 -1.44; Ni 1.99 -1.15 -1.44; Ni 0.00 2.30 -1.44; Al 0.00 -2.34 2.86; Al -2.02 1.17 2.86; Al 2.03 1.17 2.86; Ni 2.02 1.17 -3.21; Ni -2.03 1.17 -3.22; Ni 0.00 -2.34 -3.22; Ni -4.05 -0.01 -0.09; Ni -2.03 -3.50 -0.08; Ni -2.01 -1.16 3.69; Ni 2.01 -1.16 3.69; Ni 0.00 2.33 3.69; Al 0.00 0.00 4.64; Al 0.00 2.33 -4.03; Al 2.02 -1.17 -4.03; Ni -2.03 -3.51 2.29; Ni -4.05 0.00 2.29; Al -2.03 -1.17 -4.03; Al -2.04 -3.50 -2.44; Al -4.05 -0.02 -2.44; Al -4.05 -2.34 -0.75; Al 4.05 2.34 1.10; Ni -0.01 0.00 -4.92; Ni 4.05 2.34 -1.54; Al -4.05 -2.34 2.93; Ni -4.05 -2.34 -3.27; Ni 2.02 1.17 5.39; Ni -2.03 1.17 5.39; Ni 0.00 -2.34 5.39; Ni 4.05 2.34 3.68; Al 4.05 0.00 4.63; Al 2.02 3.51 4.63; Al 2.02 1.17 -5.70; Al -2.03 1.17 -5.70; Al -0.01 -2.34 -5.70; Al 4.05 2.34 -4.04; Ni -4.05 -0.01 -4.89; Ni -2.04 -3.51 -4.89; Al 2.02 -1.17 6.22; Al 0.00 2.33 6.22; Al -2.03 -1.17 6.22; Ni 0.00 2.33 -6.50; Ni 2.02 -1.17 -6.50; Ni -2.03 -1.17 -6.50; Ni -6.07 -3.50 -0.09; Ni -0.01 0.00 7.09; Ni -4.05 -2.34 5.43; Al -0.01 0.00 -7.37; Ni -6.07 -3.51 2.29; Al -4.06 -2.34 -5.72; Al -6.06 -3.50 -2.44; Al 4.05 2.34 6.22; Ni 4.04 2.34 -6.50; Ni 4.04 0.00 7.08; Ni 2.02 3.50 7.08; Al 2.02 1.17 7.88; Al -2.03 1.17 7.88; Al -0.01 -2.34 7.88; Al 2.02 3.50 -7.37; Al 4.04 0.00 -7.37; Al 6.07 3.51 4.63; Ni 2.02 1.16 -8.19; Ni -2.03 1.16 -8.19; Ni -0.01 -2.34 -8.19; Ni -6.07 -3.51 -4.89; Ni 2.02 -1.17 8.69; Ni -0.01 2.33 8.69; Ni -2.03 -1.17 8.69; Al -4.06 -2.34 7.89; Al -0.01 2.33 -8.95; Al 2.02 -1.18 -8.95; Al -2.04 -1.18 -8.95; Ni -4.06 -2.34 -8.19; Al -0.01 0.00 9.55; Ni 4.04 2.34 8.68; Ni -0.01 -0.01 -9.89; Ni 6.07 3.50 7.08; Al 4.04 2.33 -8.95; Al 6.07 3.50 -7.37; Al 2.02 3.50 9.55; Al 4.04 0.00 9.55; Ni 2.02 1.16 10.37; Ni -2.03 1.16 10.37; Ni -0.01 -2.34 10.37; Ni 2.01 3.50 -9.89; Ni 4.04 -0.01 -9.89; Al 2.01 1.16 -10.71; Al -2.04 1.16 -10.71; Al -0.01 -2.35 -10.71; Al -0.01 2.33 11.14; Al 2.01 -1.17 11.14; Al -2.03 -1.17 11.14; Ni -4.06 -2.34 10.37; Ni -0.01 2.33 -11.29; Ni 2.01 -1.18 -11.29; Ni -2.04 -1.18 -11.29; Al -4.06 -2.35 -10.71; Al 6.07 3.50 9.55; Al 4.04 2.33 11.13; Ni -0.01 -0.01 12.08; Ni 6.06 3.50 -9.89; Ni 4.04 2.33 -11.29; Al -0.01 -0.01 -12.47; Ni 2.01 3.50 12.08; Ni 4.04 -0.01 12.08; Al 2.01 1.16 12.90; Al -2.04 1.16 12.90; Al -0.01 -2.35 12.90; Al 2.01 3.50 -12.47; Al 4.04 -0.01 -12.47; Ni -0.01 2.33 13.47; Ni 2.01 -1.18 13.47; Ni -2.04 -1.18 13.47; Al -4.06 -2.35 12.90; Ni 6.06 3.50 12.08; Ni 4.04 2.33 13.47; Al 6.06 3.50 -12.47"}, "run_times": ["relaxations with the learned potential PET-MAD, which propose the guest's sites, 3 runs (128 atoms): 64 to 123 s each on 16 vCPUs (AMD EPYC).", "r²SCAN relaxation, 11 runs (128 atoms): 86 to 477 s each on 8 vCPUs (AMD EPYC, AMD EPYC 9755, Intel Xeon).", "r²SCAN single point, with a search for lower electronic states, in the DFT code, 2 runs (128 atoms): 30 s each on one H200.", "PBEsol stresses of the perfect crystal, for its lattice, in the DFT code (2 atoms): 5 s on 16 vCPUs (AMD EPYC).", "PBEsol single point, with a search for lower electronic states, in the DFT code (128 atoms): 17 s on one H200.", "PBEsol single point, with a search for lower electronic states, in the DFT code, 6 runs (128 atoms): 56 to 553 s each on 16 vCPUs (AMD EPYC, Intel Xeon).", "RPBE stresses of the perfect crystal, for its lattice, in the DFT code (2 atoms): 7 s on 16 vCPUs (AMD EPYC).", "RPBE single point, with a search for lower electronic states, in the DFT code (128 atoms): 25 s on one H200.", "RPBE single point, with a search for lower electronic states, in the DFT code, 6 runs (128 atoms): 88 to 974 s each on 16 vCPUs (AMD EPYC, Intel Xeon).", "r²SCAN single point, with a search for lower electronic states, in the DFT code, 6 runs (128 atoms): 340 to 2,141 s each on 16 vCPUs (AMD EPYC, Intel Xeon).", "r²SCAN relaxation, 2 runs (128 atoms): 11 s each on one H100.", "r²SCAN single point, with a search for lower electronic states, in the DFT code (128 atoms): 54 s on one H100.", "PBEsol single point, with a search for lower electronic states, in the DFT code (128 atoms): 23 s on one H100.", "RPBE single point, with a search for lower electronic states, in the DFT code (128 atoms): 24 s on one H100."]}